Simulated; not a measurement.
{"title": "Ti dissolved in Al₃Sc", "series": ["Guests in Al₃Sc, on the Al site", "Guests in Al₃Sc, on the Sc site", "Ti in intermetallic compounds, on a host atom's site"], "method": "Plane-wave PAW DFT in our DFT code, in a neutral periodic cell of the ideal crystal, of fixed size, at 0 K, with no zero-point energy or spin–orbit coupling. The learned potential PET-OMat-S 1.0 proposed starting structures, and gives none of the values. r²SCAN relaxed them with quicker settings: a 2×2×2 k-mesh, a smearing of 0.2 eV, coarser grids, larger cores for a host's late metals, and plane waves that fade out around 390 eV. r²SCAN's energies are single points at those structures, on a 6×6×6 mesh (interpolated from a coarser one) with that cutoff at 390 eV and a search for lower electronic and magnetic states, and are extrapolated from a smearing of 0.1 eV to none. PBEsol, RPBE and optB86b-vdW gave single points on the coarse mesh, with spin only where r²SCAN has moments and with those structures stretched to each one's own lattice, and take r²SCAN's correction for the mesh.", "definitions": "A solution energy is that of putting one guest atom in the crystal, and is positive where that costs energy. The guest comes from hexagonal close-packed Ti. A removed host atom goes to a reservoir at either of two limits. Each is where the host meets that pure element (face-centred cubic Al; hexagonal close-packed Sc) or, if that comes first, where the other element's vacancies cost nothing. Each method has its own limits, which are named as in r²SCAN. These are outer bounds, which ignore antisites, the host's other compounds and any that the guest would form. A relaxation volume is by how much the defect would swell a free crystal, from the cell's pressure. The strain energy is roughly what that swelling would take off the solution energy, and hasn't been taken off. A route's highest saddle includes the making of any vacancy, and so is its activation energy in equilibrium, along its easiest direction. Routes and sites that aren't listed aren't compared, and may be lower.", "known_errors": "These solution energies haven't been checked against measurements. In compounds, activation energies were on average 51% off the measured ones, and 9 of 10 were too high. That misses our mark for the values. In tests, a final mesh 1.6 times as dense moved 9 solution energies by 0.03 eV on average (0.9% of their size, and 0.06 eV at most). Cells of twice the size moved 15 solution energies by 0.05 eV on average (1.4% of their size, and 0.19 eV at most). VASP in our DFT code's place moved 9 solution energies by 0.01 eV on average (0.3% of their size, and 0.03 eV at most).", "doubts": ["Some of these results are doubtful; see the notes after them."], "host": {"name": "Al₃Sc", "structure": "Cu₃Au type", "space_group": "Pm-3m (221)", "r²SCAN lattice constants, Å": [4.087, 4.087, 4.087], "r²SCAN bulk modulus, GPa": 94, "supercell": "108 sites, at least 12.26 Å from their images", "formation energy, eV per atom": {"r²SCAN": -0.49, "PBEsol": -0.47, "RPBE": -0.44, "optB86b-vdW": -0.48}, "r²SCAN mean Bader charges, e": {"Al": -0.42, "Sc": 1.25}, "r²SCAN chemical potentials, in eV from the pure elements'": {"Al-rich": {"Al": 0.0, "Sc": -1.96}, "Sc-rich": {"Al": -0.65, "Sc": 0.0}}}, "sites": {"on the Al site": {"solution energy, eV": {"against pure Al": {"r²SCAN": 0.56, "PBEsol": 0.75, "RPBE": 0.59, "optB86b-vdW": 0.71}, "Al-rich": {"r²SCAN": 0.56, "PBEsol": 0.75, "RPBE": 0.59, "optB86b-vdW": 0.71}, "Sc-rich": {"r²SCAN": -0.09, "PBEsol": 0.12, "RPBE": 0.01, "optB86b-vdW": 0.08}}, "agreement": "r²SCAN, PBEsol, RPBE and optB86b-vdW put its value against pure Al from 0.56 to 0.75 eV, a spread of 34% of r²SCAN's value.", "in r²SCAN": {"guest's nearest atoms' distances, Å": {"Al": [2.85, 2.85, 2.85, 2.85, 2.85, 2.85, 2.85, 2.85], "Sc": [2.93, 2.93, 2.93, 2.93]}, "guest's Bader charge, e": 0.69, "guest's Bader volume, Å³": 13.8, "guest's moment, μB": 1.28, "relaxation volume, Å³": 6.1, "those distances in the perfect crystal, Å": {"Al": [2.89, 2.89, 2.89, 2.89, 2.89, 2.89, 2.89, 2.89], "Sc": [2.89, 2.89, 2.89, 2.89]}, "guest's distance from the site, Å": 0.0, "largest move of a host atom, Å": 0.04, "strain energy of the fixed cell, eV": 0.01, "atoms around the guest (x y z from it, Å)": "Al 0.00 2.01 -2.03; Al 2.01 0.00 -2.03; Al -2.01 0.00 -2.03; Al 0.00 -2.01 -2.03; Al 0.00 2.01 2.03; Al -2.01 0.00 2.03; Al 0.00 -2.01 2.03; Al 2.01 0.00 2.03; Sc 2.07 -2.07 0.00; Sc -2.07 -2.07 0.00; Sc 2.07 2.07 0.00; Sc -2.07 2.07 0.00"}}, "on the Sc site": {"solution energy, eV": {"against pure Sc": {"r²SCAN": 0.35, "PBEsol": 0.4, "RPBE": 0.33, "optB86b-vdW": 0.44}, "Al-rich": {"r²SCAN": -1.61, "PBEsol": -1.49, "RPBE": -1.41, "optB86b-vdW": -1.48}, "Sc-rich": {"r²SCAN": 0.35, "PBEsol": 0.4, "RPBE": 0.33, "optB86b-vdW": 0.44}}, "agreement": "r²SCAN, PBEsol, RPBE and optB86b-vdW put its value against pure Sc from 0.33 to 0.44 eV, a spread of 31% of r²SCAN's value.", "in r²SCAN": {"guest's nearest atoms' distances, Å": {"Al": [2.85, 2.85, 2.85, 2.85, 2.85, 2.85, 2.85, 2.85, 2.85, 2.85, 2.85, 2.85]}, "guest's Bader charge, e": 0.94, "guest's Bader volume, Å³": 12.5, "guest's moment, μB": 0.0, "relaxation volume, Å³": -7.0, "those distances in the perfect crystal, Å": {"Al": [2.89, 2.89, 2.89, 2.89, 2.89, 2.89, 2.89, 2.89, 2.89, 2.89, 2.89, 2.89]}, "guest's distance from the site, Å": 0.0, "largest move of a host atom, Å": 0.04, "strain energy of the fixed cell, eV": 0.01, "atoms around the guest (x y z from it, Å)": "Al 0.00 -2.02 2.02; Al -2.02 -2.02 0.00; Al 2.02 -2.02 0.00; Al -2.02 0.00 2.02; Al 0.00 -2.02 -2.02; Al -2.02 0.00 -2.02; Al -2.02 2.02 0.00; Al 2.02 0.00 2.02; Al 2.02 0.00 -2.02; Al 0.00 2.02 2.02; Al 2.02 2.02 0.00; Al 0.00 2.02 -2.02"}}}, "compared": {"Al-rich": {"lowest of these sites": {"r²SCAN": "Sc site", "PBEsol": "Sc site", "RPBE": "Sc site", "optB86b-vdW": "Sc site"}, "each route's highest saddle over the guest on its lowest site, eV": {"by Al vacancies": {"r²SCAN": 4.86, "PBEsol": 4.95, "RPBE": 4.39, "optB86b-vdW": 4.74}}}, "Sc-rich": {"lowest of these sites": {"r²SCAN": "Al site", "PBEsol": "Al site", "RPBE": "Al site", "optB86b-vdW": "Al site"}, "each route's highest saddle over the guest on its lowest site, eV": {"by Al vacancies": {"r²SCAN": 2.03, "PBEsol": 2.08, "RPBE": 1.81, "optB86b-vdW": 1.9}}}}, "notes_on_the_results": {"doubts": ["The route by Al vacancies has doubts, which its own record lists."]}, "run_times": ["r²SCAN relaxation of the perfect supercell, in our DFT code (108 atoms): 33 s on 16 vCPUs (AMD EPYC).", "r²SCAN single points at the full cutoff, on the fine mesh with a search for lower electronic states, and on the coarse mesh, in our DFT code, 3 runs (108 atoms): 453 to 1,014 s each on 16 vCPUs (AMD EPYC, Intel Xeon).", "single points in PBEsol, RPBE, optB86b-vdW, in our DFT code, 3 runs (108 atoms): 71 to 820 s each on 8 vCPUs (AMD EPYC, Intel Xeon).", "relaxations of a reference crystal or molecule in each functional, in our DFT code, 8 runs (2 to 4 atoms): 5 to 13 s each on 8 vCPUs (AMD EPYC).", "a search for single sites' forms with the learned potential PET-OMat-S 1.0, which only proposes structures, 2 runs (108 atoms): 33 to 34 s each on 4 vCPUs (AMD EPYC, Intel Xeon).", "r²SCAN relaxations of one site, in our DFT code, 2 runs (108 atoms): 167 to 192 s each on 8 vCPUs (AMD EPYC)."]}